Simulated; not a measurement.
{"formula": "Sc4InSiC2", "space_group": "P-6m2", "property": "electric field gradients and quadrupole couplings", "method": {"name": "r²SCAN", "program": "dft", "known_error": "In our tests on 74 crystals, 83 quadrupole couplings of various elements lay typically 10% from the measured ones, and within 25% four times in five, though small ones can be far off."}, "notes": ["The gradients are for atoms at rest. Vzz is the tensor's principal value of largest size. A coupling is the size of eQVzz/h, for the isotope's tabulated quadrupole moment Q (Stone, IAEA, INDC(NDS)-0833, 2021). A site's number counts its element's sites in the structure's order.", "Spin–orbit coupling is left out, which can move the gradients at and beside In. In our tests it moved some heavy elements' by next to nothing, and Bi's in Bi₂Se₃ by over half."], "caution": "Some of these results are doubtful; see the notes after them.", "values": {"sites": {"Sc1": {"Vzz_1e21_V_per_m2": 0.21, "asymmetry": 0.0, "isotope": "45Sc", "quadrupole_coupling_size_MHz": 1.13, "highest_NQR_line_MHz": 0.242}, "Sc2": {"Vzz_1e21_V_per_m2": 1.49, "asymmetry": 0.0, "isotope": "45Sc", "quadrupole_coupling_size_MHz": 7.91, "highest_NQR_line_MHz": 1.7}, "In": {"Vzz_1e21_V_per_m2": -30.7, "asymmetry": 0.0, "Vzz_axis": "along c", "isotope": "115In", "quadrupole_coupling_size_MHz": 573, "highest_NQR_line_MHz": 95.5}, "Si": {"Vzz_1e21_V_per_m2": -10.5, "asymmetry": 0.0}, "C": {"Vzz_1e21_V_per_m2": 0.5, "asymmetry": 0.0}}}, "structure": {"cell": {"a": 3.324, "c": 14.614}, "sites": [["Sc", "2g", 0, 0, 0.3492], ["Sc", "2h", "1/3", "2/3", 0.1808], ["In", "1a", 0, 0, 0], ["Si", "1d", "1/3", "2/3", 0.5], ["C", "2i", "2/3", "1/3", 0.2632]], "relaxed_in": "r²SCAN", "starting_structure": "a calculated one from the Open Quantum Materials Database"}, "ground_state": {"method": "r²SCAN", "program": "dft", "energy_above_hull_meV_per_atom": 79, "magnetic_order": "none"}, "notes_on_the_results": {"notes": ["By Löwdin's projections, In's p orbital along the axis of Vzz holds 1.17 electrons, and the two across it 0.60 each on average. These counts move charge from anions to cations, so they compare only between sites with like neighbours, and to about 0.03 electron. In our tests such counts followed large changes of a gradient, but not always those of about 10%.", "At Sc1, Sc2, Si and C, a coarser mesh of k-points may change the gradient by up to a quarter, or by 0.04 × 10²¹ V/m² where it is small."]}, "run_times": {"this_property": ["r²SCAN single point with electric field gradients (8 atoms, 3,750 k-points): 16 s on 16 vCPUs (Intel Xeon).", "r²SCAN single point with electric field gradients (8 atoms, 1,805 k-points): 38 s on 4 vCPUs (Intel Xeon).", "r²SCAN single point (8 atoms, 900 k-points): 50 s on 4 vCPUs (Intel Xeon).", "Together these used 10 vCPU-minutes."]}}